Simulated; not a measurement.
{"formula": "NaSbBr4", "space_group": "C2", "property": "effective masses", "method": {"name": "r²SCAN+rVV10 without spin–orbit coupling or phonons, as the bare bands' conductivity masses, averaged over each edge's carriers at 300 K", "program": "The DFT code and BoltzTraP2 26.3.1", "known_error": "In our tests against HSE06 with spin–orbit coupling, r²SCAN's mean masses were 8% off for the electrons of 12 semiconductors and 13% off for the holes of nine, which were mostly too light."}, "notes": ["The layers lie in the bc plane.", "A carrier's mass is the harmonic mean over directions.", "The distance to the next band is the least at one k-point, among the states within 0.1 eV of the edge.", "Spin–orbit coupling on its heavy atoms can change the masses markedly.", "Coordinates of k are in the reciprocal axes of the conventional cell.", "The remaining notes are on the crystal's structure and ground state.", "The gap of a halide in r²SCAN+rVV10 is typically 25 to 35% too narrow, by our tests.", "With spin–orbit coupling a gap in r²SCAN+rVV10 is usually too narrow, so it needn't be nearer the real one than the gap without."], "caution": "The crystal's structure or ground state is in some doubt; see the notes after the results.", "structure": {"cell": {"a": 12.692, "b": 4.198, "c": 7.243, "beta": 99.87}, "sites": [["Na", "2a", 0, 0, 0], ["Sb", "2b", 0, 0.4905, 0.5], ["Br", "4c", 0.1243, 0.4975, 0.8554], ["Br", "4c", 0.1312, 0.0674, 0.3837]], "relaxed_in": "r²SCAN+rVV10", "starting_structure": "a calculated one from the Alexandria database"}, "values": {"electron_mass_mₑ": 0.83, "electron_masses_by_direction_mₑ": {"along b": 0.32, "at 4° from c": 2.2, "at 4° from the normal to the bc plane": 26}, "electron_mass_within_layers_mₑ": 0.56, "electron_density_of_states_mass_mₑ": 2.5, "effective_density_of_conduction_states_at_300_K_per_cm3": 9.9e+19, "conduction_bottom_at": "near k = (0.37, 0, 0)", "distance_to_the_next_conduction_band_eV": 0.57, "hole_mass_mₑ": 2.2, "hole_masses_by_direction_mₑ": {"at 13° from the normal to the ab plane": 1.2, "along b": 3.1, "at 13° from a": 4.6}, "hole_mass_within_layers_mₑ": 1.9, "hole_density_of_states_mass_mₑ": 7.0, "effective_density_of_valence_states_at_300_K_per_cm3": 4.6e+20, "valence_top_at": "near k = (0, 0.19, 0.5)", "distance_to_the_next_valence_band_eV": 0.62}, "ground_state": {"method": "r²SCAN+rVV10", "program": "dft", "energy_above_hull_meV_per_atom": 28, "magnetic_order": "none"}, "notes_on_the_results": {"notes": ["The valence band comes within 0.02 eV of its top at the zone-boundary point k = (0.5, 0.5, 0) too.", "The remaining notes are on the crystal's structure and ground state.", "Another structure of this formula, one from Alexandria in space group C2/c, lies 8 meV per atom below the crystal."]}, "run_times": {"this_property": ["r²SCAN+rVV10 single point with band energies, 2 runs (6 atoms, 60 k-points): 7 s (bands at 2 k-points) and 19 s (bands at 82 k-points) on 4 vCPUs (Intel Xeon).", "r²SCAN+rVV10 single point with band energies, 4 runs (6 atoms, 60 k-points): from 6 s (bands at 260 k-points) to 11 s (bands at 320 k-points) on 16 vCPUs (Intel Xeon), summing to 31 s.", "BoltzTraP2, band interpolation and Boltzmann transport (6 atoms, 2 bands, 585 irreducible k-points): 8 s on 4 vCPUs (AMD EPYC).", "Together these used 11 vCPU-minutes."]}}